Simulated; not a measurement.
{"formula": "NaLiSe", "space_group": "Pnma", "property": "Seebeck coefficient against doping and temperature", "of": {"carriers": "holes"}, "method": {"name": "Boltzmann equation at a constant relaxation time, on HSE06's bands with spin–orbit coupling, as our own script fitted them to its levels and r²SCAN's", "program": "The DFT code and BoltzTraP2 26.3.1", "known_error": "In our only tests with gaps over 1 eV in r²SCAN, on three oxides and TiCoSb, whose gaps reach 2.2 eV, it fell short of all 14 measured coefficients, typically by a third."}, "notes": ["BoltzTraP2 interpolated the bands from 102 k-points that symmetry leaves distinct, and misses further points near the edges by about 1 meV.", "Each mass is that of one parabolic band with as many holes and the same conductivity or Seebeck coefficient.", "The values without an axis are for grains of all orientations side by side.", "While one sign of carrier conducts, the coefficient depends on how the relaxation time changes with energy, and not on its length. The second set of values has scattering in proportion to the density of states, which in doped crystals missed measurements by more, nearly always falling short, and sometimes had the wrong sign.", "The highest power factor is sought among the dopings of 10¹⁷ to 10²¹ per cm³ that give the coefficient the carriers' own sign, and leave the Fermi level within 0.5 eV of the gap.", "Doping only moves the Fermi level in the static crystal's bands, which is crude at 10²¹ per cm³. Phonon drag and polarons are left out, and whether the crystal can be so doped or so heated isn't calculated.", "The remaining notes are on the crystal's structure and ground state.", "The gap in r²SCAN is typically 20 to 30% too narrow, by our tests."], "values": {"net_doping_per_cm3": [1e+18, 1e+19, 1e+20, 1e+21], "seebeck_coefficient_microvolt_per_K": {"300 K": [538, 344, 175, 59], "600 K": [658, 460, 270, 110], "900 K": [721, 523, 328, 152]}, "seebeck_coefficient_with_scattering_by_density_of_states_microvolt_per_K": {"300 K": [446, 254, 100, 26], "600 K": [570, 373, 189, 53], "900 K": [638, 440, 247, 82]}, "seebeck_coefficient_by_axis_microvolt_per_K": {"a": {"300 K": [513, 319, 150, 50], "600 K": [630, 433, 244, 93], "900 K": [694, 496, 302, 130]}, "b": {"300 K": [592, 396, 217, 69], "600 K": [700, 502, 307, 135], "900 K": [762, 564, 368, 187]}, "c": {"300 K": [563, 368, 191, 62], "600 K": [669, 471, 277, 104], "900 K": [718, 520, 323, 137]}}, "conductivity_over_relaxation_time_1e18_per_ohm_m_s": {"300 K": [0.024, 0.23, 2.1, 17], "600 K": [0.019, 0.19, 1.9, 16], "900 K": [0.017, 0.17, 1.6, 14]}, "conductivity_over_relaxation_time_by_axis_1e18_per_ohm_m_s": {"a": {"300 K": [0.042, 0.41, 3.3, 20], "600 K": [0.028, 0.27, 2.6, 18], "900 K": [0.021, 0.21, 2.0, 15]}, "b": {"300 K": [0.012, 0.12, 1.3, 16], "600 K": [0.014, 0.14, 1.4, 15], "900 K": [0.015, 0.15, 1.5, 15]}, "c": {"300 K": [0.017, 0.17, 1.7, 16], "600 K": [0.016, 0.16, 1.6, 15], "900 K": [0.014, 0.14, 1.4, 12]}}, "fermi_level_below_the_valence_band_top_eV": {"300 K": [-0.09, -0.03, 0.04, 0.19], "600 K": [-0.26, -0.14, -0.01, 0.17], "900 K": [-0.45, -0.27, -0.09, 0.14]}, "conductivity_mass_in_electron_masses": {"300 K": [1.2, 1.2, 1.3, 1.6], "600 K": [1.5, 1.5, 1.5, 1.8], "900 K": [1.7, 1.7, 1.7, 2.0]}, "seebeck_mass_in_electron_masses": {"300 K": [1.4, 1.4, 1.7, 2.0], "600 K": [1.8, 1.8, 1.9, 2.0], "900 K": [1.9, 1.9, 2.0, 2.1]}, "highest_power_factor_over_relaxation_time_1e10_W_per_m_K2_s": {"300 K": 7.6, "600 K": 20, "900 K": 33}, "doping_at_that_power_factor_per_cm3": {"300 K": 3e+20, "600 K": 6e+20, "900 K": 1e+21}, "seebeck_coefficient_at_that_power_factor_microvolt_per_K": {"300 K": 107, "600 K": 143, "900 K": 154}, "gap_of_these_bands_eV": 3.39}, "structure": {"cell": {"a": 7.143, "b": 4.241, "c": 7.718}, "sites": [["Na", "4c", 0.0149, 0.25, 0.1833], ["Li", "4c", 0.1428, 0.25, 0.5715], ["Se", "4c", 0.2777, 0.25, 0.8926]], "relaxed_in": "r²SCAN", "starting_structure": "a calculated one from the Materials Project"}, "ground_state": {"method": "r²SCAN", "program": "dft", "energy_above_hull_meV_per_atom": 0, "magnetic_order": "none"}, "notes_on_the_results": {"notes": ["The bands are r²SCAN's, corrected by a fit to HSE06's own levels at 41 k-points. Near the edges the fit misses a point that is left out of it by about 1 meV, on average.", "The bands have a gap of 3.39 eV, against a gap of 3.19 eV in r²SCAN with spin–orbit coupling.", "Within 0.3 eV of their top, the valence bands have maxima at Γ (one valley) and at Γ (one valley, 0.06 eV lower)."]}, "run_times": {"this_property": ["r²SCAN+SOC single point with band energies, 4 runs (12 atoms, 54 k-points): from 7 s (bands at 9 k-points) to 17 s (bands at 52 k-points) on 16 vCPUs (AMD EPYC), summing to 46 s.", "Gaussian-process model of a hybrid's correction to the bands, 3 runs: 2 s each on 4 vCPUs (AMD EPYC), summing to 6 s.", "HSE06+SOC single point with band energies, 2 runs (12 atoms, 16 k-points, light settings): 64 s (bands at 18 k-points) and 94 s (bands at 14 k-points) on 16 vCPUs (AMD EPYC).", "BoltzTraP2, band interpolation and Boltzmann transport (12 atoms, 10 bands, 102 irreducible k-points): 5 s on 4 vCPUs (AMD EPYC).", "BoltzTraP2, band interpolation and search for valleys (12 atoms, 10 bands, 102 irreducible k-points): 3 s on 4 vCPUs (AMD EPYC).", "Together these used 55 vCPU-minutes."]}}